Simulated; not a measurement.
{"property": "hyperfine couplings of a paramagnetic defect, as ESR and ENDOR would see them", "host": "monoclinic HfO₂", "formula": "HfO2", "defect": "W on a site of Hf next to an interstitial O", "symbol": "W_Hf–O_i", "charge": 1, "spin_S": "1/2", "method": "Every coupling is calculated by DFT, and not measured, in the plane-wave PAW program VASP 6.6.1 (a patched build), with the tensors as in Szász, Hornos, Marsman and Gali (Phys. Rev. B 88, 075202). Each is under its method's name: the screened hybrid HSE06; DD-PBE0, an unscreened hybrid with a share of 1/ε∞ = 0.22 of exact exchange (with ε∞ from r²SCAN in our DFT code); the meta-GGA r²SCAN; or the GGA PBEsol. With less exact exchange a trapped carrier tends to spread further. The cell has 144 sites, on r²SCAN's lattice from our DFT code, with the Γ point alone, a cutoff of 400 eV and the PAW files Hf_sv, O and W_sv_GW. The starting structure and the spin came from an earlier search over sites, shapes and spins, in r²SCAN and HSE06 in our DFT code. HSE06 relaxed it at that spin, aiming at forces under 0.05 eV/Å. Each method was then made self-consistent at that one structure and spin, from HSE06's orbitals. The contact term includes VASP's perturbative term for the core's polarisation at O, which VASP finds with a GGA's potential in every method. It leaves out the frozen core's polarisation at Hf and W. No quadrupole coupling is given for Hf, as the field gradient there depends too much on the PAW file or on spin–orbit coupling. The calculation is scalar-relativistic, with no spin–orbit coupling, and so has no g shift and no orbital term. It has no vibrations either. Nuclear spins, moments and abundances are from EasySpin's table, after Stone (IAEA INDC(NDS)-0658 and 0650).", "lab_check": "For nuclei other than transition-metal guests' own, the method passed its check against 73 measured couplings of 45 centres: HSE06's median error in a coupling's size was 7%, with 65 within 30%. DD-PBE0's was 7%, r²SCAN's 10% and PBEsol's 19%. HSE06's median error in 16 measured quadrupole couplings' sizes was 8%, and 58 of 71 centres had the point group of their source's model. Signs weren't checked, and many of the measured values were read from abstracts or from others' tables. Another 8 measured centres have no finished calculation.", "known_error": "In tests in HSE06 on a few centres, the largest coupling of the atom with the most spin changed by up to 7% in a cell twice as large (5 centres, in SiC, AlN, Si₃N₄ and HfO₂), by up to 3% with a higher cutoff and finer grids (9 centres), and by under 1% when relaxed further (10). In the first two of those tests, weaker couplings changed by up to 11% and 6%. All of those were at the Γ point. For five more centres in smaller cells of InGaZnO₄, In₂O₃ and ZnO, three of them at a mean-value point, the higher cutoff and finer grids changed none by over 4%. In narrower gaps the spin reaches further, and the errors are larger: for Se⁺ in Si, in PBEsol, 512 sites on a mesh changed the nearest Si's coupling by about 20%, and a weaker one by over a factor of two. Each PAW file was tested on a few small radicals or free ions, against all-electron X2C in PySCF in the same functional, with the coupling's operator by our own code. Each isotope below has VASP's error in a for the worst test with s-like spin, and for the worst with pure p or d spin, whose a comes from polarisation alone, where there was such a test. Those errors are percentages of the all-electron HSE06 value, and a positive one lies on the side away from zero. With p or d spin, much of r²SCAN's and PBEsol's difference from HSE06 in a is this error in the core's treatment, so b and the atoms' spins compare the functionals more fairly. The field gradients weren't tested in that way. Quadrupole couplings of B, Zn, Ga, Ge and In may be somewhat off. Searching 61 defects again, with three times the random moves, found a lower state at 7 of their 183 stable charges (4%).", "definitions": "Couplings are for H = S·A·I, with the state's whole spin S, and include the sign of the isotope's magnetic moment. The isotropic part a is the contact term. The axial part b is half of the dipolar principal value of largest size, so an axial tensor has a + 2b along its axis and a − b across it. At g = 2, 28.0 MHz splits a line by 1 mT. Vzz is the electric field gradient's principal value of largest size, and η is |Vxx − Vyy|/|Vzz|. In the methods other than HSE06, b and Vzz are from the principal values whose axes lie nearest to HSE06's. An atom's spin is the net spin, in electrons, of all the space that is nearer to it than to any other atom, so a vacancy's is shared among its neighbours. The parts by angular momentum are those within its PAW sphere, which misses much of a diffuse orbital and can take in some of a neighbour's. Places are in Å from the defect's middle. They and the axes are in the Cartesian frame of the primitive cell below. A small v is a vacancy.", "notes": ["In the search this charge was never the lowest, at any Fermi level in the gap, so it would be seen only out of equilibrium, as after light or irradiation.", "No a is given in r²SCAN for W. In the other methods it may be well off too, through the PAW file. "], "structure_in_HSE06": {"in_words": "One O lies between the sites, with 4 O at 2.03 to 2.58 Å and 3 Hf at 2.11 to 2.36 Å. One W lies on a 7-fold site of Hf, with 7 O at 1.87 to 2.29 Å. Those two atoms are 3.72 Å apart.", "atoms_as_element_x_y_z_spin": ["O -0.24 -0.12 -1.84 0.58", "W 0.24 0.12 1.84 0.00", "O -0.93 -1.11 2.63 0.00", "O -1.25 1.25 1.50 0.00", "O -0.56 -0.69 0.31 0.02", "O 1.74 -0.76 0.92 0.00", "O 0.86 1.57 3.07 0.00", "O 0.14 -1.65 -3.11 0.40", "O 1.33 -0.81 3.37 0.00", "Hf 1.06 0.25 -3.47 -0.02", "Hf 0.64 -1.91 -0.99 -0.01", "O 1.28 1.70 0.55 0.00", "Hf -2.06 0.56 -0.50 0.00", "O -0.58 1.43 -3.87 0.00", "O -1.06 2.22 -1.10 0.03", "O 2.31 -0.85 -1.80 0.00", "O -2.87 -0.86 -1.85 0.00", "O 1.82 1.72 -2.07 0.00"]}, "spin_on_all_atoms_by_element": {"HSE06": {"Hf": -0.04, "O": 1.04, "W": 0.0}, "DD-PBE0": {"Hf": -0.04, "O": 1.04, "W": 0.0}, "r²SCAN": {"Hf": -0.04, "O": 1.04, "W": 0.0}, "PBEsol": {"Hf": -0.02, "O": 1.02, "W": 0.0}}, "isotopes": {"¹⁷O": {"I": "5/2", "γ/2π_MHz/T": -5.774, "Q_barn": -0.0256, "natural_abundance_percent": 0.038, "tests_on_radicals": {"with s-like spin": {"all_electron_a_in_HSE06_MHz": -275, "VASP's_error_percent": {"HSE06": 3, "r²SCAN": 15, "PBEsol": 6}}, "with pure p spin": {"all_electron_a_in_HSE06_MHz": -58.8, "VASP's_error_percent": {"HSE06": 5, "r²SCAN": 69, "PBEsol": 19}}, "VASP's_error_in_b_in_HSE06_percent": 2}}, "¹⁸³W": {"I": "1/2", "γ/2π_MHz/T": 1.796, "natural_abundance_percent": 14.31, "tests_on_radicals": {"with pure d spin": {"all_electron_a_in_HSE06_MHz": -355, "VASP's_error_percent": {"HSE06": 28, "r²SCAN": 46, "PBEsol": 16}}}}, "¹⁷⁷Hf": {"I": "7/2", "γ/2π_MHz/T": 1.728, "Q_barn": 3.37, "natural_abundance_percent": 18.6, "tests_on_radicals": {"with pure d spin": "none", "with s-like spin": {"all_electron_a_in_HSE06_MHz": 511, "VASP's_error_percent": {"HSE06": 10, "r²SCAN": 10, "PBEsol": 12}}, "VASP's_error_in_b_in_HSE06_percent": -7}}}, "about_the_shells": "No symmetry was imposed on the runs. The approximate point group has those of the crystal's operations that keep the nearby atoms within 0.07 Å (0.2 Å in a flexible network, if its bonds match), and the main spins and their couplings within 15%, in HSE06 or on a mesh if one was run. Spins and tensors are averaged over it, since the supercell and its k-point often have less symmetry than the defect. Where they split like nuclei by more than that, the group found is too low. A shell is the nuclei of one element that lie about as far from the defect's middle and whose principal values match within about 5% of the largest, by symmetry or by chance. Its values are their mean, and its place, neighbours and axis are those of one of them. Only the defect's own atoms, those with the most spin and the most strongly coupled are given, and none that lies nearly as close to the defect's image in the next cell. The values are for one frozen structure, whose spin can be gathered on fewer atoms than ESR finds. A real centre that hops or tunnels between like distortions shows their average, and one on another of the host's sites may differ.", "approximate_point_group": "C1", "shells": [{"nucleus": "¹⁷O", "count": 1, "role": "the defect's own and the one with the most spin in HSE06", "place_Å": "-0.24 -0.12 -1.84", "neighbours": "2 O at 2.03 to 2.25 Å and 3 Hf at 2.11 to 2.36 Å", "spin_on_each_atom": {"HSE06": 0.582, "DD-PBE0": 0.576, "r²SCAN": 0.558, "PBEsol": 0.517}, "spin_in_its_sphere_in_HSE06": {"s": 0.011, "p": 0.502}, "isotropic_a_MHz": {"HSE06": -59.3, "DD-PBE0": -55.9, "r²SCAN": -89.4, "PBEsol": -39.5}, "core's_part_of_a_in_HSE06_MHz": 82.8, "axial_b_MHz": {"HSE06": -94.9, "DD-PBE0": -93.9, "r²SCAN": -91.4, "PBEsol": -82.3}, "principal_values_in_HSE06_MHz": [-249, 35.9, 35.3], "axis_of_b_in_HSE06": "0.12 0.73 0.68", "quadrupole_coupling_eQVzz/h_MHz": {"HSE06": -8.39, "DD-PBE0": -8.27, "r²SCAN": -7.84, "PBEsol": -6.88}, "η_in_HSE06": 0.23}, {"nucleus": "¹⁸³W", "count": 1, "role": "the defect's own", "place_Å": "0.24 0.12 1.84", "from_the_nearest_atom_with_the_most_spin_Å": 3.72, "neighbours": "7 O at 1.87 to 2.29 Å", "spin_on_each_atom": {"HSE06": -0.001, "DD-PBE0": 0.0, "r²SCAN": 0.0, "PBEsol": 0.002}, "spin_in_its_sphere_in_HSE06": {"d": -0.001}, "isotropic_a_MHz": {"HSE06": -0.74, "DD-PBE0": -0.76, "PBEsol": -1.19}, "axial_b_MHz": {"HSE06": -0.11, "DD-PBE0": -0.11, "r²SCAN": -0.12, "PBEsol": -0.16}, "principal_values_in_HSE06_MHz": [-0.96, -0.7, -0.57], "axis_of_b_in_HSE06": "0.32 0.87 0.39"}, {"nucleus": "¹⁷O", "count": 1, "place_Å": "0.14 -1.65 -3.11", "from_the_nearest_atom_with_the_most_spin_Å": 2.03, "neighbours": "1 O at 2.03 Å and 3 Hf at 2.09 to 2.19 Å", "spin_on_each_atom": {"HSE06": 0.398, "DD-PBE0": 0.398, "r²SCAN": 0.395, "PBEsol": 0.391}, "spin_in_its_sphere_in_HSE06": {"s": 0.009, "p": 0.349}, "isotropic_a_MHz": {"HSE06": -50.1, "DD-PBE0": -47.3, "r²SCAN": -68.6, "PBEsol": -32.2}, "core's_part_of_a_in_HSE06_MHz": 58.8, "axial_b_MHz": {"HSE06": -67.6, "DD-PBE0": -67.5, "r²SCAN": -66.7, "PBEsol": -63.4}, "principal_values_in_HSE06_MHz": [-185, 17.8, 17.0], "axis_of_b_in_HSE06": "-0.34 0.76 0.55", "quadrupole_coupling_eQVzz/h_MHz": {"HSE06": -4.14, "DD-PBE0": -4.16, "r²SCAN": -4.05, "PBEsol": -3.89}, "η_in_HSE06": 0.32}, {"nucleus": "¹⁷⁷Hf", "count": 1, "place_Å": "1.06 0.25 -3.47", "from_the_nearest_atom_with_the_most_spin_Å": 2.11, "neighbours": "8 O at 2.05 to 2.36 Å", "spin_on_each_atom": {"HSE06": -0.015, "DD-PBE0": -0.015, "r²SCAN": -0.014, "PBEsol": -0.01}, "spin_in_its_sphere_in_HSE06": {"s": -0.001, "p": -0.001, "d": -0.015}, "isotropic_a_MHz": {"HSE06": -27.3, "DD-PBE0": -26.4, "r²SCAN": -25.4, "PBEsol": -20.7}, "axial_b_MHz": {"HSE06": -0.62, "DD-PBE0": -0.61, "r²SCAN": -0.61, "PBEsol": -0.51}, "principal_values_in_HSE06_MHz": [-28.5, -26.8, -26.5], "axis_of_b_in_HSE06": "0.74 0.48 -0.48"}, {"nucleus": "¹⁷⁷Hf", "count": 1, "place_Å": "0.64 -1.91 -0.99", "from_the_nearest_atom_with_the_most_spin_Å": 2.17, "neighbours": "8 O at 2.02 to 2.48 Å", "spin_on_each_atom": {"HSE06": -0.013, "DD-PBE0": -0.013, "r²SCAN": -0.013, "PBEsol": -0.01}, "spin_in_its_sphere_in_HSE06": {"s": -0.001, "p": -0.001, "d": -0.013}, "isotropic_a_MHz": {"HSE06": -20.8, "DD-PBE0": -20.2, "r²SCAN": -19.5, "PBEsol": -16.9}, "axial_b_MHz": {"HSE06": -0.69, "DD-PBE0": -0.67, "r²SCAN": -0.66, "PBEsol": -0.51}, "principal_values_in_HSE06_MHz": [-22.2, -20.6, -19.6], "axis_of_b_in_HSE06": "0.35 -0.52 0.78"}, {"nucleus": "¹⁷O", "count": 1, "place_Å": "-1.06 2.22 -1.10", "from_the_nearest_atom_with_the_most_spin_Å": 2.58, "neighbours": "3 Hf at 2.03 to 2.17 Å", "spin_on_each_atom": {"HSE06": 0.026, "DD-PBE0": 0.027, "r²SCAN": 0.031, "PBEsol": 0.037}, "spin_in_its_sphere_in_HSE06": {"s": 0.001, "p": 0.023}, "isotropic_a_MHz": {"HSE06": -6.69, "DD-PBE0": -6.52, "r²SCAN": -8.4, "PBEsol": -5.41}, "core's_part_of_a_in_HSE06_MHz": 3.79, "axial_b_MHz": {"HSE06": -4.81, "DD-PBE0": -4.9, "r²SCAN": -5.6, "PBEsol": -6.05}, "principal_values_in_HSE06_MHz": [-16.3, -1.91, -1.86], "axis_of_b_in_HSE06": "-0.51 0.83 0.25", "quadrupole_coupling_eQVzz/h_MHz": {"HSE06": 0.95, "DD-PBE0": 0.9, "r²SCAN": 0.7, "PBEsol": 0.55}, "η_in_HSE06": 0.95}, {"nucleus": "¹⁷⁷Hf", "count": 1, "place_Å": "-1.80 -2.42 -3.10", "from_the_nearest_atom_with_the_most_spin_Å": 3.05, "neighbours": "7 O at 2.05 to 2.27 Å", "spin_on_each_atom": {"HSE06": -0.009, "DD-PBE0": -0.009, "r²SCAN": -0.008, "PBEsol": -0.006}, "spin_in_its_sphere_in_HSE06": {"d": -0.008}, "isotropic_a_MHz": {"HSE06": -10.7, "DD-PBE0": -10.4, "r²SCAN": -10.6, "PBEsol": -8.85}, "axial_b_MHz": {"HSE06": -0.36, "DD-PBE0": -0.35, "r²SCAN": -0.36, "PBEsol": -0.29}, "principal_values_in_HSE06_MHz": [-11.4, -10.6, -10.1], "axis_of_b_in_HSE06": "0.77 0.63 -0.07"}, {"nucleus": "¹⁷O", "count": 1, "place_Å": "-0.67 -4.00 -3.74", "from_the_nearest_atom_with_the_most_spin_Å": 4.35, "neighbours": "3 Hf at 2.05 to 2.11 Å", "spin_on_each_atom": {"HSE06": 0.016, "DD-PBE0": 0.016, "r²SCAN": 0.02, "PBEsol": 0.026}, "spin_in_its_sphere_in_HSE06": {"s": 0.001, "p": 0.014}, "isotropic_a_MHz": {"HSE06": -5.21, "DD-PBE0": -5.19, "r²SCAN": -6.6, "PBEsol": -5.14}, "core's_part_of_a_in_HSE06_MHz": 2.25, "axial_b_MHz": {"HSE06": -2.91, "DD-PBE0": -3.01, "r²SCAN": -3.64, "PBEsol": -4.24}, "principal_values_in_HSE06_MHz": [-11.0, -2.35, -2.24], "axis_of_b_in_HSE06": "0.46 0.89 0.06", "quadrupole_coupling_eQVzz/h_MHz": {"HSE06": 0.92, "DD-PBE0": 0.87, "r²SCAN": 0.69, "PBEsol": 0.5}, "η_in_HSE06": 0.95}], "agreement_between_methods": {"about": "Each is against HSE06. The overlap is 1 − Σ|s − s′|/Σ(|s| + |s′|) over all atoms, and is 1 where their spins are the same. The counts and the mean are over the shells above that have a principal value of 5 MHz or more in HSE06, and the mean is of the changes' sizes, in the principal value whose axis lies nearest to that of HSE06's largest. DD-PBE0 has nearly HSE06's share of exact exchange in this host, so their agreement is little test.", "DD-PBE0": {"overlap_of_the_atoms'_spins": 0.99, "shells_with_the_same_sign_of_a": "7 of 7", "same_strongest_shell": true, "mean_change_in_the_largest_principal_value_percent": 2}, "r²SCAN": {"overlap_of_the_atoms'_spins": 0.98, "shells_with_the_same_sign_of_a": "7 of 7", "same_strongest_shell": true, "mean_change_in_the_largest_principal_value_percent": 11}, "PBEsol": {"overlap_of_the_atoms'_spins": 0.93, "shells_with_the_same_sign_of_a": "7 of 7", "same_strongest_shell": true, "mean_change_in_the_largest_principal_value_percent": 18}}, "host_crystal": {"space_group": "P2_1/c", "primitive_cell_Å": ["5.1136 0.0000 -0.0068", "0.0000 5.1816 0.0000", "-0.8647 0.0000 5.2237"], "supercell_matrix": [[-1, 2, -1], [1, 2, 1], [2, -1, -1]], "nearest_image_Å": 12.4}, "run_times": ["a rough start in PBEsol or PBEsol+U, an HSE06 relaxation, and the couplings in HSE06 and then in the three other methods, in VASP (145 atoms): 6,661 s on 16 vCPUs (AMD EPYC)."]}